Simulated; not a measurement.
{"host": "amorphous Ir₄₅Ta₅₅", "what": "The cells of an amorphous conductor, as hosts for diffusing guests.", "lab_check": "Only four hosts' densities were compared with measured ones, and with no pass mark. The main method's was 3% under that of Ta–Si–N (from Pokela et al.'s atomic density, 1991), 7% over that of Ni–P (Ogi et al., 2002), 0.2% under that of CuZr (as quoted in arXiv:2508.11989), and 3% under that of Pd₄Si (as quoted by Rodríguez et al., 2022).", "method": "Plane-wave PAW r²SCAN, with a Gaussian smearing of 0.1 eV. The lattices and values are on a shifted 2×2×2 mesh, and the atoms were last relaxed at the one k-point (¼, ¼, ¼). PBEsol's and RPBE's densities only scale those cells to the same pressure. The states at the Fermi level are a mean over 0.5 eV, of both spins. Neighbours lie within 0.45 Å of the sum of the two covalent radii.", "cells": "3 periodic cells with no surface, chosen from four or five for a low energy and no strong Bragg peak, though so small a cell can be partly ordered or demixed. Learned potentials quenched them from the melt (NEP89, under 1 GPa, at about 40 and 100 K/ps; PET-MAD-S 1.6 at about 70 K/ps). The learned PET-MAD-S 1.6 annealed each briefly and kept whichever of 630 or more local disturbances, swaps of unlike atoms among them, lowered it, and r²SCAN relaxed it to about zero stress. Such a glass can still settle further, and a deposited film can be more porous, less pure or crystalline.", "atoms_in_a_cell": {"Ir": 45, "Ta": 55}, "in_r²SCAN_without_spin": {"density_g_cm3": 18.39, "one_cell's_rough_bulk_modulus_GPa": 260, "states_at_the_Fermi_level_per_eV_and_atom": 0.63, "mean_Bader_charges_e": {"Ir": -1.43, "Ta": 1.17}}, "density_g_cm3": {"r²SCAN": 18.39, "PBEsol": 18.66, "RPBE": 17.83}, "neighbours_in_r²SCAN": {"Ir around Ir": {"count": 3.72, "mean_Å": 2.85}, "Ta around Ir": {"count": 7.6, "mean_Å": 2.83}, "Ir around Ta": {"count": 6.22, "mean_Å": 2.83}, "Ta around Ta": {"count": 7.49, "mean_Å": 3.15}}, "cells_in_r²SCAN_Å": [{"lattice": [[11.708, 0.13, 0.325], [0.128, 11.978, -0.358], [0.329, -0.36, 11.962]], "atoms": "Ir 8.09 9.12 11.58; Ir 4.67 11.38 10.73; Ir 1.14 5.13 10.07; Ir 2.39 10.77 7.03; Ir 8.87 11.97 -0.07; Ir 7.84 5.06 4.47; Ir 0.40 3.91 1.57; Ir 1.93 6.42 1.89; Ir 0.44 0.83 7.78; Ir 10.47 8.62 2.41; Ir 2.06 10.01 4.33; Ir 7.88 7.66 3.50; Ir 11.16 7.38 10.31; Ir 4.43 6.25 6.98; Ir 0.62 7.87 3.89; Ir 0.33 3.89 4.57; Ir 5.50 2.00 6.22; Ir 3.94 5.98 9.77; Ir 1.52 8.31 6.36; Ir 3.09 1.63 7.20; Ir 3.74 8.15 3.09; Ir 6.42 1.29 11.43; Ir 10.63 8.19 7.76; Ir 3.85 2.08 11.13; Ir 6.78 11.58 7.08; Ir 2.16 11.81 2.11; Ir 9.48 5.00 1.47; Ir 7.91 3.66 11.77; Ir 3.40 8.35 8.56; Ir 4.59 11.33 5.47; Ir 8.72 11.52 5.06; Ir 6.42 6.24 8.74; Ir 9.55 0.12 8.29; Ir 4.31 5.57 2.83; Ir 9.84 9.92 9.69; Ir 10.28 2.77 8.52; Ir 10.70 5.49 8.40; Ir 3.87 9.67 0.59; Ir 3.66 1.62 4.27; Ir 5.03 3.74 1.08; Ir 6.98 6.42 11.42; Ir 11.42 11.86 1.17; Ir 9.78 8.85 5.08; Ir 7.93 2.34 4.85; Ir 6.27 8.60 7.53; Ta 11.53 6.36 6.13; Ta 6.12 8.45 1.77; Ta 11.32 0.01 10.62; Ta 10.51 1.44 5.83; Ta 1.57 0.46 5.36; Ta 11.47 10.54 6.62; Ta 7.31 10.95 9.66; Ta 8.44 6.79 6.47; Ta 8.80 7.48 0.77; Ta 8.75 1.66 10.39; Ta 2.59 3.64 3.00; Ta 9.28 0.79 3.05; Ta 5.65 3.46 3.84; Ta 2.44 0.46 9.50; Ta 0.85 3.45 7.05; Ta 10.77 9.68 0.01; Ta 2.80 4.31 11.88; Ta 6.40 4.37 6.69; Ta 7.92 1.93 7.39; Ta 7.24 2.22 1.81; Ta 1.91 6.15 7.81; Ta 0.51 2.59 10.20; Ta 6.26 11.30 0.75; Ta 11.27 10.93 3.82; Ta 5.66 4.05 10.45; Ta 5.38 1.50 8.91; Ta 1.42 1.62 0.39; Ta 2.39 6.18 4.66; Ta 6.88 5.48 1.96; Ta 9.57 4.16 6.34; Ta 1.43 9.12 1.67; Ta 8.14 4.44 8.93; Ta 4.68 10.59 8.28; Ta 6.30 0.45 4.03; Ta 11.56 6.57 0.80; Ta 8.65 9.70 7.25; Ta 0.29 1.61 3.05; Ta 10.26 6.28 3.75; Ta 10.19 2.47 0.73; Ta 3.22 3.60 8.90; Ta 6.75 9.55 4.95; Ta 8.58 7.50 9.48; Ta 5.64 6.65 4.65; Ta 0.93 9.33 8.85; Ta 4.30 1.31 1.76; Ta 2.12 7.62 10.87; Ta 4.21 6.86 0.53; Ta 3.48 3.99 5.89; Ta 8.44 10.20 2.45; Ta 2.14 10.44 11.23; Ta 10.15 4.73 10.81; Ta 4.31 10.65 3.05; Ta 9.82 3.45 3.49; Ta 5.52 8.58 10.44; Ta 4.05 8.76 5.84"}, {"lattice": [[11.785, 0.14, -0.039], [0.136, 12.017, -0.047], [-0.039, -0.046, 11.847]], "atoms": "Ir 2.03 5.08 0.93; Ir 4.95 1.97 9.05; Ir 7.00 0.39 10.43; Ir 11.07 11.28 7.26; Ir 4.33 6.59 1.06; Ir 4.63 0.43 2.37; Ir 0.84 2.71 5.95; Ir 4.65 11.77 5.01; Ir 11.28 1.28 2.13; Ir 0.64 10.68 2.59; Ir 8.91 5.63 10.49; Ir 11.53 4.23 7.82; Ir 0.34 6.05 2.99; Ir 3.93 8.00 3.55; Ir 3.16 3.70 5.16; Ir 2.39 10.08 0.09; Ir 10.41 6.59 6.96; Ir 9.14 9.03 6.52; Ir 9.07 11.73 5.46; Ir 2.51 7.96 7.89; Ir 10.42 3.88 2.56; Ir 0.28 1.13 10.74; Ir 7.07 2.05 1.83; Ir 5.81 9.90 3.12; Ir 0.13 8.37 11.31; Ir 5.93 7.97 5.24; Ir 1.68 10.96 5.21; Ir 7.84 4.55 3.30; Ir 3.31 2.90 2.17; Ir 10.71 7.58 4.61; Ir 3.70 5.59 8.58; Ir 5.50 5.05 4.55; Ir 2.27 10.95 7.72; Ir 9.03 10.80 11.56; Ir 4.76 11.33 11.28; Ir 6.41 6.00 6.98; Ir 7.79 8.89 1.31; Ir 5.06 7.39 10.25; Ir 9.69 0.82 9.57; Ir 6.73 3.36 11.13; Ir 2.55 2.71 11.12; Ir 8.84 4.62 7.92; Ir 6.93 0.14 3.79; Ir 1.20 4.89 10.19; Ir 10.10 9.41 9.18; Ta 5.61 4.29 1.82; Ta 2.39 1.07 3.88; Ta 7.67 2.39 8.80; Ta 10.31 4.51 5.18; Ta 0.74 10.17 9.54; Ta 3.73 9.57 9.61; Ta 6.40 7.05 2.81; Ta 9.70 2.00 6.87; Ta 7.56 3.78 5.89; Ta 11.43 0.98 4.77; Ta 2.20 0.54 1.00; Ta 11.21 6.67 9.33; Ta 9.34 6.54 2.59; Ta 6.36 5.12 9.28; Ta 6.67 1.21 6.42; Ta 8.34 7.46 8.59; Ta 4.93 3.66 7.06; Ta 1.91 7.87 1.56; Ta 2.29 3.42 8.37; Ta 4.87 1.86 0.07; Ta 3.08 5.61 3.32; Ta 8.21 6.63 5.29; Ta 3.74 6.45 6.06; Ta 11.52 11.27 0.14; Ta 1.03 3.55 3.44; Ta 10.84 8.82 2.04; Ta 0.30 3.10 0.60; Ta 5.40 11.41 8.26; Ta 9.54 11.47 2.58; Ta 2.33 7.17 10.63; Ta 9.23 1.49 0.29; Ta 5.38 2.40 4.16; Ta 2.76 0.52 9.77; Ta 8.78 2.07 3.92; Ta 11.38 6.06 0.36; Ta 6.75 10.36 5.81; Ta 1.02 5.56 5.85; Ta 10.40 3.44 10.02; Ta 6.87 6.61 -0.03; Ta 4.87 9.06 0.76; Ta 3.21 1.24 6.73; Ta 1.52 8.17 4.38; Ta 3.83 9.53 6.14; Ta 11.02 10.16 4.72; Ta 6.92 11.43 1.10; Ta 0.43 1.14 8.13; Ta 8.75 4.19 0.75; Ta 5.88 8.54 7.89; Ta 8.36 11.22 8.08; Ta 3.18 10.37 2.95; Ta 4.17 4.70 11.04; Ta 8.42 9.14 3.82; Ta 0.20 8.57 7.07; Ta 9.36 8.04 11.35; Ta 6.87 9.55 10.35"}, {"lattice": [[11.929, 0.154, 0.063], [0.154, 11.963, -0.099], [0.063, -0.1, 11.818]], "atoms": "Ir 10.85 4.61 7.96; Ir 8.52 9.19 7.11; Ir 0.16 1.23 3.11; Ir 1.13 7.98 1.83; Ir 1.60 9.87 6.31; Ir 10.35 8.83 2.50; Ir 6.82 7.07 8.31; Ir 7.12 2.34 0.35; Ir 1.26 5.32 1.18; Ir 9.00 4.85 2.79; Ir 3.91 11.38 6.47; Ir 7.77 1.43 6.84; Ir 0.34 9.01 9.79; Ir 4.96 2.28 10.16; Ir 2.45 4.48 5.41; Ir 2.89 5.78 8.71; Ir 2.62 11.91 1.66; Ir 2.04 7.17 6.37; Ir 3.21 9.43 2.88; Ir 2.50 0.72 11.02; Ir 4.25 10.54 9.97; Ir 1.78 11.14 8.78; Ir 10.02 6.17 10.06; Ir 7.79 3.00 4.59; Ir 6.33 9.60 3.37; Ir 4.33 3.67 7.35; Ir 10.00 7.68 5.16; Ir 11.74 3.00 5.82; Ir 6.31 7.79 1.11; Ir 11.59 11.12 4.68; Ir 5.66 0.29 8.29; Ir 7.37 0.38 4.19; Ir 7.23 5.64 4.77; Ir 2.50 1.89 6.07; Ir 9.93 2.18 10.57; Ir 10.01 11.53 6.88; Ir 8.19 4.57 9.13; Ir 6.98 9.28 10.53; Ir 6.90 11.91 1.59; Ir 10.78 10.32 0.16; Ir 9.86 11.72 2.40; Ir 5.75 2.40 2.88; Ir 9.09 6.85 0.84; Ir 4.92 5.49 -0.01; Ir 10.98 3.45 1.26; Ta 2.20 11.51 4.41; Ta 2.87 3.78 10.61; Ta 4.68 7.89 10.37; Ta 6.54 4.78 1.92; Ta 5.54 9.34 7.98; Ta 1.44 3.74 7.84; Ta 8.12 7.48 3.13; Ta 4.60 6.44 6.80; Ta 9.73 4.55 5.25; Ta 1.63 2.51 1.00; Ta 8.83 0.04 11.53; Ta 7.39 6.59 10.80; Ta 5.49 4.83 9.36; Ta 8.19 11.26 8.67; Ta 3.61 4.34 1.96; Ta 5.30 1.75 5.72; Ta 2.08 6.81 10.88; Ta 0.59 1.84 9.69; Ta 9.44 8.82 9.83; Ta 6.53 10.96 5.96; Ta 0.54 10.45 2.14; Ta 11.52 0.89 0.57; Ta 6.97 4.07 6.90; Ta 11.94 4.59 10.90; Ta 11.18 6.32 2.86; Ta 6.80 8.03 5.63; Ta 8.19 9.69 1.08; Ta 11.10 11.54 9.39; Ta 2.77 8.67 8.40; Ta 11.21 9.22 7.24; Ta 11.34 7.76 0.02; Ta 3.01 2.12 3.58; Ta 8.98 10.11 4.50; Ta 9.87 1.31 4.97; Ta 5.13 7.03 3.46; Ta 0.26 6.75 8.71; Ta 8.78 2.18 2.23; Ta 2.36 6.43 3.72; Ta 7.42 2.19 9.45; Ta 10.08 2.13 7.93; Ta 2.25 9.84 11.47; Ta 0.45 8.47 4.44; Ta 4.86 11.78 3.44; Ta 3.58 7.36 1.20; Ta 0.47 0.45 6.92; Ta 4.87 10.17 0.93; Ta 8.84 4.35 0.02; Ta 4.41 1.58 0.84; Ta 0.67 3.82 3.46; Ta 9.28 6.65 7.50; Ta 6.30 11.79 10.78; Ta 3.22 1.28 8.49; Ta 11.96 5.96 5.82; Ta 4.97 4.34 4.56; Ta 4.04 9.03 5.34"}], "run_times": ["r²SCAN relaxations of a host's cell, and its pressures in PBEsol and RPBE, in the DFT code, 3 runs (100 atoms): 972 to 1,133 s each on 16 vCPUs (AMD EPYC).", "r²SCAN relaxations of a host's cell, and its pressures in PBEsol and RPBE, in the DFT code (100 atoms): 75 s on one H100.", "a search for open vacancies on the learned potential PET-MAD-S 1.6, 3 runs (100 atoms): 1,315 to 2,076 s each on 8 vCPUs (AMD EPYC).", "a search for paths on the learned potential PET-MAD-S 1.6, 3 runs (99 atoms): 1,733 to 2,827 s each on 4 vCPUs (AMD EPYC).", "r²SCAN relaxations and elastic bands in the DFT code, for a hop into a vacancy, 9 runs (99 atoms): 31 to 124 s each on one H200.", "r²SCAN relaxations and elastic bands in the DFT code, for a hop into a vacancy, 3 runs (99 atoms): 38 to 68 s each on one H100.", "searches for lower electronic states, and single points in r²SCAN, PBEsol and RPBE, in the DFT code, 2 runs (100 atoms): 58 to 59 s each on one H200.", "searches for lower electronic states, and single points in r²SCAN, PBEsol and RPBE, in the DFT code (100 atoms): 60 s on one H100.", "r²SCAN relaxations at two volumes in the DFT code (100 atoms): 19 s on one H100."]}